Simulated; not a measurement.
{"subject": "A step of wet etching: the Ge–H bond of GeH₂(SiH₃)–H, attacked in water by H₂O₂ with F⁻, as an oxidant, with 3 further water molecules", "context": "The cluster is a free molecule that stands for one site of SiGe, with no lattice to hold it. The etchant is met in buffered HF with H₂O₂. Clusters and etchants are crossed systematically, so this needn't be a workable etch, and one step's rate isn't a film's etch rate.", "cluster_smiles": "[SiH3][GeH2:1][H:2]", "etchant_smiles": "[OH:3][OH:4].[F-]", "numbered_atoms": "1 is the centre, 2 leaves it, and 3 or an atom like it attacks, and parts from 4. Protons on N, O, S and halogens are free to move, so the names are of the starting forms.", "total_charge": -1, "method": {"search": "A learned potential (OrbMol-v2), with a correction for the solvent that we fitted to DFT, searched at random for the complexes, intermediates and saddles, with protons passing directly or by way of the other molecules. It kept only paths on which the named etchant breaks the named bond, though a water may bind the centre too, and which leave the cluster's other bonds whole. So an attack by another of the molecules, on another bond or on a capping group may be faster. Most of that search ran on a quicker network that we taught to copy the potential, which then refined the lowest. A further search sought only a 1,2-shift, in which the oxidant's O binds one end of the bond, and the other end moves on to it as the oxidant splits. All structures are closed shells, so no path by way of radicals, or of the solid's own electrons and holes, was searched.", "structures_and_vibrations": "B3LYP-D4 in PySCF, in a C-PCM continuum of water with SMD's radii (but at least 2 Å for metals), then converged the lowest candidates, followed each saddle downhill to both its ends by relaxations in short steps, and gave the vibrations, by differences of its forces. Its basis is def2-SVP on H to F, and def2-TZVP on heavier atoms without the main groups' f functions, with diffuse functions on N, chalcogens and halogens. Every structure, vibration and energy here is from DFT or beyond. ", "energies": "Final energies are single points by PySCF, in the def2-TZVPD basis with density fitting, in SMD's continuum of water at 25 °C, with SMD18's radii for Br and I and at least 2 Å for each metal. Elements past Kr have def2's scalar-relativistic core potentials, and there is no other relativity, no spin–orbit coupling and no counterpoise correction. The second continuum is C-PCM, with 1.2 times the van der Waals radii (1.32 Å for H, and at least 2.4 Å for metals) and no surface tensions. The values in a vacuum are on the same structures. There most ions with two or more negative charges don't bind their last electrons, which only the basis holds in. CCSD(T) is a composite estimate of its basis limit in a vacuum, with ωB97M-V's solvation energy added: Hartree–Fock in quadruple zeta, MP2's correlation extrapolated from triple and quadruple zeta (both by PySCF), and Psi4's DLPNO-CCSD(T) less its local MP2 in triple zeta, with its normal cut-offs, but for a tight one on pairs and looser ones on triples. The bases are jun-cc-pV(n+d)Z for H, B to F and Al to Cl, cc-pwCVnZ for the d block, and aug-cc-pwCVnZ less its highest diffuse shell for the heavier p block, with core potentials from Cu on. The d block's outer cores and the heavier p block's d shells are correlated, and other cores are frozen. On 14 small reactions of ours, the local approximation was 0.014 eV (0.6% of their mean size) from canonical CCSD(T) on average, and at most 0.04 eV (3%), and bound every complex a little too weakly.", "charges_and_bond_orders": "Charges, Wiberg's bond orders (both in intrinsic atomic orbitals) and frontier levels are ωB97M-V's in SMD. Atoms are numbered by their lines in that point's own structure, and angles are in degrees.", "free_energies": "A free energy adds to each method's energy the zero-point and thermal terms of a rigid rotor and harmonic oscillator, with Grimme's free-rotor entropy for soft modes, at 1 mol/L. Each state is the lowest arrangement that was found for it, with no symmetry number or entropy of conformers, so values are for one bond. Changes of conformer and of hydrogen bonds, the moves of protons away from an intermediate's centre or within the reactants' and products' complexes, and a metal's uptake of water are all taken to be fast.", "barriers_and_rates": "The barrier is the largest rise in free energy along the path, from the separate reactants, their complex, or any intermediate that is reached before that rise's top. B3LYP-D4, with estimated thermal terms, judges which minima off the path are so reached. But where such a minimum seemed deep enough to raise the barrier, and its way in lay within about 30 kJ/mol of that top, ωB97M-V at 25 °C settles it for all methods. Every method's barrier is along the path that is lowest by ωB97M-V, which needn't be its own lowest. Rates are Eyring's, with no tunnelling or recrossing. The continuum is that of pure water at 25 °C at every temperature, which is a rough stand-in for a hot or concentrated bath, and its own entropy is counted in the energy. Bringing molecules together costs a gas's entropy here, so a barrier from the separate reactants probably grows too fast with temperature, by roughly 15 kJ/mol in 100 K, and these rates give no reliable activation energy."}, "known_errors": "These calculations missed their check against measurements, in every method. On 31 measured rates of molecules in water, ωB97M-V's barriers are 13 kJ/mol (17%) off on average, which is over a hundredfold in rate. It orders 49 of 53 clearly different pairs of molecules' rates rightly, but its differences are about as far off as the measured ones are large. Against 19 etch rates of Si, Ge and their compounds, each taken as one site's barrier, it's 27 kJ/mol (30%) off, and orders only 16 of 21 clear pairs rightly, so it doesn't predict selectivities. Its 22 activation energies are 30 kJ/mol (51%) too low on average. No molecule tested an oxidation, fluoride's attack on Si, or any bond of Si or Ge but Si–O, and nothing tested HfO₂, ZrO₂, a low-k film or any III–V compound but AlN. For bonds of Ge, ωB97M-V rightly makes SiGe slower than Si in TMAH, but with a barrier 40 kJ/mol (46%) too high. That of Ge in H₂O₂ is 57 (83%) too high, which wrongly makes it slower than Si there, though it really etches far faster. In our oxidations by peroxides, ωB97M-V is on average 14 kJ/mol (about 12% of the barrier) above CCSD(T) at 100 highest saddles whose O–O is over 1.7 Å, by up to 49, but on average level with it at 292 shorter ones. So a barrier with a long O–O is probably too high, and its choice between two mechanisms with unlike O–O lengths is unreliable. The products' complex is the lowest oxidised form that was found, which may lie further steps beyond the last saddle. In our own tests, three new searches in place of the one, with an earlier and less thorough way of following them up, moved 102 barriers by 4 kJ/mol (6%) on average, 13 of them by over 10, and by at most 26. Converging and vibrating the structures again in a triple-zeta basis on every atom moved 21 smaller cases' barriers by 1.2 kJ/mol (1.4%) on average, and by at most 4. The forces leave out the grid's response. Adding it, on a finer grid, moved 34 structures' free energies by 0.3 kJ/mol on average (0.4% of a typical barrier), and by at most 3.", "separate_reactants": {"about": "The zero of every level is the cluster alone at 1 mol/L, and the etchant together with its waters at 1 mol/L, each in the continuum. That leaves out the coming together of F⁻ and H₂O₂ from a dilute bath, whose free energy is −6 kJ/mol by ωB97M-V at 1 mol/L, from three waters round each. The etchant's waters are arranged as in a further search, for forms with fewer hydrogen bonds, whose softer vibrations lower the free energy. ", "cluster": {"centre": "Ge2", "centre's_charge": 0.23, "centre's_neighbours": [{"atoms": "Ge2–H6", "group": "H, which leaves", "length_ang": 1.542, "bond_order": 0.97, "charge": -0.09}, {"atoms": "Ge2–Si1", "group": "SiH₃", "length_ang": 2.39, "bond_order": 1.01, "charge": 0.43, "angle_from_the_leaving_atom": 111}, {"atoms": "Ge2–H7", "group": "H", "length_ang": 1.542, "bond_order": 0.97, "charge": -0.09, "angle_from_the_leaving_atom": 108}, {"atoms": "Ge2–H8", "group": "H", "length_ang": 1.542, "bond_order": 0.97, "charge": -0.09, "angle_from_the_leaving_atom": 108}], "highest_filled_eV": -10.049, "lowest_empty_eV": 1.314}, "etchant_with_its_waters": {"molecules": "H₂O₂ + F⁻ + 3 H₂O", "highest_filled_eV": -10.671, "imaginary_modes_counted_as_real_per_cm": ["10i"]}}, "mechanism": "oxidation in one step", "lowest_path_found": [{"point": "the reactants' complex", "molecules": "GeSiH₆ + H₂O₂ + F⁻ + 3 H₂O", "free_energy_at_25_C_kJ_per_mol": {"ωB97M-V": 41.8, "PBE0-D3(BJ)": 38.3, "r²SCAN-D4": 37.9, "LC-ωPBE-D3(BJ)": 43.5, "ωB97M-V in C-PCM": 47.0}, "energy_without_thermal_terms_by_ωB97M-V_kJ_per_mol": -28.1, "centre": "Ge2", "centre's_charge": 0.22, "centre's_neighbours": [{"atoms": "Ge2–H3", "group": "H, which leaves", "length_ang": 1.543, "bond_order": 0.97, "charge": -0.09}, {"atoms": "Ge2–Si1", "group": "SiH₃", "length_ang": 2.388, "bond_order": 1.01, "charge": 0.43, "angle_from_the_leaving_atom": 111}, {"atoms": "Ge2–H13", "group": "H", "length_ang": 1.541, "bond_order": 0.97, "charge": -0.09, "angle_from_the_leaving_atom": 108}, {"atoms": "Ge2–H14", "group": "H", "length_ang": 1.543, "bond_order": 0.97, "charge": -0.08, "angle_from_the_leaving_atom": 108}]}, {"point": "saddle 1", "what": "Between the two ends of its descents, Ge2–O4 forms, H3–O4 forms, Ge2–H3 breaks, O4–O5 breaks and H15 moves from O4 to F6.", "unstable_mode_per_cm": "832i", "that_mode_mostly_changes": ["H3–O4", "Ge2–H3"], "free_energy_at_25_C_kJ_per_mol": {"ωB97M-V": 181.8, "PBE0-D3(BJ)": 147.2, "r²SCAN-D4": 105.8, "LC-ωPBE-D3(BJ)": 209.4, "ωB97M-V in C-PCM": 182.0}, "energy_without_thermal_terms_by_ωB97M-V_kJ_per_mol": 126.7, "centre": "Ge2", "centre's_charge": 0.29, "centre's_neighbours": [{"atoms": "Ge2–H3", "group": "H, which leaves", "length_ang": 1.67, "bond_order": 0.59, "charge": 0.06}, {"atoms": "Ge2–Si1", "group": "SiH₃", "length_ang": 2.392, "bond_order": 0.98, "charge": 0.46, "angle_from_the_leaving_atom": 104}, {"atoms": "Ge2–O4", "group": "OH(O)", "length_ang": 2.902, "bond_order": 0.14, "charge": -0.48, "hydrogen_bonds_accepted": 0, "angle_from_the_leaving_atom": 11}, {"atoms": "Ge2–H13", "group": "H", "length_ang": 1.539, "bond_order": 0.96, "charge": -0.07, "angle_from_the_leaving_atom": 106}, {"atoms": "Ge2–H14", "group": "H", "length_ang": 1.539, "bond_order": 0.96, "charge": -0.07, "angle_from_the_leaving_atom": 105}], "other_changing_bonds": [{"atoms": "H3–O4", "length_ang": 1.302, "bond_order": 0.34}, {"atoms": "O4–O5", "length_ang": 1.8, "bond_order": 0.6}, {"atoms": "O4–H15", "length_ang": 1.028, "bond_order": 0.66}]}, {"point": "the products' complex", "molecules": "GeSiH₆O + F⁻ + 4 H₂O", "free_energy_at_25_C_kJ_per_mol": {"ωB97M-V": -328.4, "PBE0-D3(BJ)": -327.1, "r²SCAN-D4": -328.4, "LC-ωPBE-D3(BJ)": -327.2, "ωB97M-V in C-PCM": -319.3}, "energy_without_thermal_terms_by_ωB97M-V_kJ_per_mol": -398.3, "centre": "Ge2", "centre's_charge": 0.65, "centre's_neighbours": [{"atoms": "Ge2–H3", "group": "H(O), which leaves", "length_ang": 3.008, "bond_order": 0, "charge": 0.38}, {"atoms": "Ge2–Si1", "group": "SiH₃", "length_ang": 2.399, "bond_order": 0.97, "charge": 0.4}, {"atoms": "Ge2–O5", "group": "OH", "length_ang": 1.828, "bond_order": 0.74, "charge": -0.88, "hydrogen_bonds_accepted": 0}, {"atoms": "Ge2–H13", "group": "H", "length_ang": 1.546, "bond_order": 0.93, "charge": -0.11}, {"atoms": "Ge2–H14", "group": "H", "length_ang": 1.54, "bond_order": 0.95, "charge": -0.09}], "imaginary_modes_counted_as_real_per_cm": ["4i"]}], "barrier": {"at_25_C_kJ_per_mol": {"ωB97M-V": 181.8, "PBE0-D3(BJ)": 147.2, "r²SCAN-D4": 105.8, "LC-ωPBE-D3(BJ)": 209.4, "ωB97M-V in C-PCM": 182.0}, "range_over_the_methods_kJ_per_mol": 103.6, "that_range_as_percent_of_ωB97M-V's_barrier": 57, "by_ωB97M-V_it_runs": "from the separate reactants to saddle 1", "its_parts_by_ωB97M-V_kJ_per_mol": {"energy_in_a_vacuum": 137.1, "the_continuum": -10.4, "zero_point_energy": -1.0, "thermal_enthalpy": -3.4, "minus_T_times_entropy": 59.4}, "the_same_rise_by_the_structures'_B3LYP-D4_kJ_per_mol": 134.6}, "rates": [{"celsius": 25, "barrier_by_ωB97M-V_kJ_per_mol": 181.8, "log10_of_the_rate_per_second_with_1_mol_per_L_of_etchant_with_its_parts_together": {"ωB97M-V": -19.1, "PBE0-D3(BJ)": -13.0, "r²SCAN-D4": -5.7, "LC-ωPBE-D3(BJ)": -23.9, "ωB97M-V in C-PCM": -19.1}}, {"celsius": 80, "barrier_by_ωB97M-V_kJ_per_mol": 192.5, "log10_of_the_rate_per_second_with_1_mol_per_L_of_etchant_with_its_parts_together": {"ωB97M-V": -15.6, "PBE0-D3(BJ)": -10.5, "r²SCAN-D4": -4.4, "LC-ωPBE-D3(BJ)": -19.7, "ωB97M-V in C-PCM": -15.6}}], "net_reaction": {"about": "That bond's reaction with the neutral reagent, between separate molecules in the continuum with no explicit water, each at 1 mol/L but for water, which is pure. The path's own products may differ from these, as by taking up water. Against eight measured equilibria, ωB97M-V's net reactions are 28 kJ/mol (109%) too favourable for the four in which HF replaces a borate's OH, and 6 (47%) off on average for the rest.", "smiles": "OO + [SiH3][GeH3] >> O + [OH][GeH2][SiH3]", "free_energy_at_25_C_kJ_per_mol": {"ωB97M-V": -351.4, "PBE0-D3(BJ)": -346.1, "r²SCAN-D4": -346.3, "LC-ωPBE-D3(BJ)": -351.9, "CCSD(T)": -360.5, "ωB97M-V in C-PCM": -344.6}, "energy_without_thermal_terms_by_ωB97M-V_kJ_per_mol": -367.7}, "starts_in_the_search": 10493, "doubts": ["Some of these results are doubtful; see the notes after them."], "series": ["Ge–H, with H or SiH₃ on the centre, in which what changes is the number of SiH₃ groups on the centre", "Ge(SiH₃)–H, with H or OH on the centre, in which what changes is the number of OH groups on the centre", "Ge(SiH₃)–H, with H or F on the centre, in which what changes is the number of F groups on the centre", "GeH₂(SiH₃)–H with each etchant"], "structures_ang": {"the separate cluster": ["Si -0.064 -1.006 -0.659", "Ge 0.063 0.990 0.649", "H -1.444 -1.201 -1.174", "H 0.865 -0.924 -1.816", "H 0.305 -2.189 0.162", "H -0.323 2.220 -0.197", "H 1.495 1.201 1.182", "H -0.896 0.911 1.854"], "the reactants' complex": ["Si -1.004 2.540 0.244", "Ge 1.210 2.293 -0.616", "H 2.203 1.980 0.523", "O 1.729 -1.771 -0.824", "O 1.172 -3.090 -0.623", "F -1.310 -2.553 -0.556", "O 1.387 -0.837 1.688", "O -1.241 -1.533 1.812", "O -1.397 -0.439 -2.099", "H -1.962 2.817 -0.856", "H -1.437 1.314 0.960", "H -1.043 3.680 1.199", "H 1.294 1.157 -1.654", "H 1.665 3.600 -1.299", "H 1.672 -1.374 0.089", "H 0.176 -2.912 -0.627", "H 0.416 -1.018 1.791", "H 1.474 0.128 1.720", "H -1.328 -1.922 0.893", "H -1.815 -0.752 1.811", "H -1.359 -1.241 -1.512", "H -0.502 -0.069 -2.062"], "saddle 1": ["Si -0.029 3.861 -1.631", "Ge -0.990 1.963 -0.538", "H 0.023 0.698 -0.942", "O 0.525 -0.497 -0.813", "O 1.382 -2.079 -0.745", "F -1.447 -1.345 0.510", "O -0.837 -3.762 -0.376", "O -0.390 -0.633 2.759", "O 2.085 -1.726 1.914", "H 1.353 4.068 -1.131", "H 0.001 3.621 -3.095", "H -0.845 5.070 -1.344", "H -2.389 1.568 -1.042", "H -0.968 2.030 1.000", "H -0.274 -0.870 -0.285", "H 2.029 -1.861 -1.437", "H 0.034 -3.431 -0.676", "H -1.214 -2.934 0.014", "H -0.851 -0.895 1.911", "H -0.357 0.335 2.728", "H 1.897 -1.860 0.956", "H 1.261 -1.320 2.263"], "the products' complex": ["Si 0.331 2.670 0.349", "Ge 2.020 1.025 -0.093", "H 0.053 0.229 -2.224", "O -0.747 0.526 -2.716", "O 1.282 -0.376 -1.005", "F -0.583 -1.498 0.464", "O 0.084 -0.531 2.820", "O -0.523 -4.094 0.118", "O -2.531 -0.128 -0.614", "H 0.831 3.634 1.364", "H -0.897 2.017 0.866", "H -0.002 3.414 -0.893", "H 2.648 0.455 1.200", "H 3.126 1.521 -1.042", "H -1.465 0.363 -2.066", "H 0.599 -0.834 -0.444", "H -0.160 -0.897 1.931", "H 0.968 -0.156 2.691", "H -0.045 -4.238 -0.712", "H -0.537 -3.108 0.233", "H -1.818 -0.656 -0.163", "H -2.636 0.662 -0.062"]}, "notes_on_the_results": {"doubts": ["The structures' own method gives a barrier 47 kJ/mol lower, so ωB97M-V's own saddle may lie elsewhere."]}, "run_times": ["search by a learned potential (OrbMol-v2) plus a model of solvation, 3 runs (14 to 22 atoms): 145 to 939 s each on 16 vCPUs (AMD EPYC, Intel Xeon).", "convergence of saddles, with the descents to their ends, by B3LYP-D4 in C-PCM water, in PySCF, 2 runs (22 atoms): 618 to 1,041 s each on 8 vCPUs (AMD EPYC, Intel Xeon).", "relaxation of the lowest candidates by B3LYP-D4 in C-PCM water, in PySCF, 2 runs (22 atoms): 261 to 452 s each on 8 vCPUs (AMD EPYC).", "search by a learned potential (OrbMol-v2) plus a model of solvation (22 atoms): 232 s on 32 vCPUs (AMD EPYC).", "vibrations by B3LYP-D4 in C-PCM water, in PySCF, 3 runs (22 atoms): 416 to 603 s each on 16 vCPUs (AMD EPYC).", "def2-TZVPD single points in PySCF, in four functionals in SMD water, and in ωB97M-V also in C-PCM and a vacuum, 9 runs (3 to 22 atoms): 18 to 541 s each on 4 vCPUs (AMD EPYC, Intel Xeon).", "search by a learned potential (OrbMol-v2) plus a model of solvation, 4 runs (3 to 9 atoms): 10 to 60 s each on 4 vCPUs (AMD EPYC).", "relaxation of the lowest candidates by B3LYP-D4 in C-PCM water, in PySCF, 5 runs (3 to 14 atoms): 14 to 152 s each on 4 vCPUs (AMD EPYC).", "vibrations by B3LYP-D4 in C-PCM water, in PySCF, 5 runs (3 to 14 atoms): 7 to 247 s each on 4 vCPUs (AMD EPYC)."]}